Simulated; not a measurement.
{"formula": "ScIn2CrO6", "space_group": "R3", "property": "lattice thermal conductivity", "of": {"temperature_K": 600}, "method": {"name": "the phonons' Boltzmann equation with three-phonon, four-phonon and isotope scattering but none by spins, and wave-like tunnelling between branches, on forces from r²SCAN+U", "program": "The DFT code, phono3py 4.13 and FourPhonon 1.3, with our own scripts for the force constants", "known_error": "In our test of r²SCAN near 300 K on 44 crystals that are bonded in three dimensions, it lay typically 13% above single crystals' measured values and 50% above polycrystals', and one in ten was off by a factor of 2. None of those was a metal or a magnet, or held hydrogen."}, "notes": ["The crystal is taken as perfectly ordered, and any mixing of its elements on one kind of site, as in a solid solution, would usually lower the conductivity, and greatly if their masses differ widely.", "The conductivity is a mean over directions, for the perfect lattice as it is at 0 K, whether or not that survives to this temperature.", "The force constants were fitted to the forces in 70 randomly displaced supercells, with Born charges found by perturbation theory with PBEsol+U, on the crystal as relaxed in that, with a U of 2.8 eV on Cr.", "The strongest bonds set the cubic forces' share, which says little of a loosely held atom.", "The carriers' medians are weighted by the heat that each mode carries, and that of the free path needn't be the product of the other two. These medians follow whichever modes still carry the heat, so more scattering can raise them.", "Branches are counted from the lowest at each wavevector.", "The phonons' mesh has 1,089 wavevectors, and a listed mode's share of the heat is that of all its equivalent wavevectors together. The modes nearest Γ also stand for the longer waves that the mesh misses, so their shares, and those of the lowest frequencies, depend on the mesh.", "Tunnelling between branches is in the conductivity, and is left out of the shares of the heat and of the medians.", "An element's sites are numbered in the order in which the structure lists them.", "The heat capacity and the diffusivity too are the vibrations' alone.", "Wavevectors q are in the reciprocal axes of the conventional cell.", "The remaining notes are on the crystal's structure and ground state.", "In our tests on oxides, the gap in r²SCAN with a U missed measured ones by 0.5 eV on average, and was about as often too wide as too narrow.", "r²SCAN+U can choose the wrong magnetic order, or give one to a crystal that really has none."], "values": {"conductivity_W_per_m_K": 5.5, "conductivity_by_axis_W_per_m_K": {"a": 5.5, "b": 5.5, "c": 5.5}, "isotopically_pure_conductivity_W_per_m_K": 5.5, "conductivity_in_100_nm_grains_W_per_m_K": 3.7, "conductivity_by_axis_within_one_100_nm_grain_W_per_m_K": {"a": 3.7, "b": 3.7, "c": 3.8}, "frequency_below_which_heat_is_carried_in_100_nm_grains_cm-1": {"50%": 83, "90%": 237}, "percent_of_heat_by_the_lowest_three_branches_in_100_nm_grains": 81, "lattice_thermal_diffusivity_mm2_per_s": 1.7, "isochoric_heat_capacity_MJ_per_m3_K": 3.31, "heat_carriers": {"median_free_path_nm": 41, "median_speed_km_per_s": 3.5, "median_lifetime_ps": 9.4, "percent_of_heat_capacity_that_carries_half_the_heat": 0.42}, "frequency_below_which_heat_is_carried_cm-1": {"50%": 68, "90%": 151}, "percent_of_heat_by_frequency_cm-1": {"0 to 50": 34, "50 to 100": 43, "100 to 150": 12, "150 to 200": 1, "200 to 250": 4, "250 to 300": 2, "over 300": 3}, "percent_of_heat_by_branch": {"1": 28, "2": 27, "3": 32, "4": 1, "5": 1, "6": 1, "7 to 30": 9}, "modes_that_carry_the_most_heat": [{"branch": 3, "at": "q = (1/11, 0, 0)", "equivalent_wavevectors": 6, "frequency_cm-1": 48, "speed_km_per_s": 7.1, "lifetime_ps": 30, "percent_of_heat": 9.7}, {"branch": 1, "at": "q = (1/11, 0, 0)", "equivalent_wavevectors": 6, "frequency_cm-1": 24, "speed_km_per_s": 3.7, "lifetime_ps": 57, "percent_of_heat": 4.8}, {"branch": 3, "at": "q = (0, 0, 1/3)", "equivalent_wavevectors": 2, "frequency_cm-1": 50, "speed_km_per_s": 6.1, "lifetime_ps": 41, "percent_of_heat": 4.5}, {"branch": 1, "at": "q = (0, 1/11, 1/3)", "equivalent_wavevectors": 6, "frequency_cm-1": 37, "speed_km_per_s": 3.5, "lifetime_ps": 42, "percent_of_heat": 3.3}, {"branch": 3, "at": "q = (1/11, 0, 1/3)", "equivalent_wavevectors": 6, "frequency_cm-1": 69, "speed_km_per_s": 6.4, "lifetime_ps": 11, "percent_of_heat": 2.9}, {"branch": 2, "at": "q = (1/11, 0, 0)", "equivalent_wavevectors": 6, "frequency_cm-1": 25, "speed_km_per_s": 3.8, "lifetime_ps": 32, "percent_of_heat": 2.8}, {"branch": 1, "at": "q = (1/11, 0, 1/3)", "equivalent_wavevectors": 6, "frequency_cm-1": 36, "speed_km_per_s": 3.4, "lifetime_ps": 35, "percent_of_heat": 2.7}, {"branch": 3, "at": "q = (1/11, 1/11, 0)", "equivalent_wavevectors": 6, "frequency_cm-1": 81, "speed_km_per_s": 6.6, "lifetime_ps": 11, "percent_of_heat": 2.5}], "heat_capacity_weighted_anharmonic_linewidth_percent_of_frequency": 3.4, "cubic_forces_at_classical_thermal_displacements_percent_of_harmonic": 21, "four_phonon_percent_of_heat_carrying_phonons_scattering": 7, "tunnelling_percent_of_conductivity": 9}, "structure": {"cell": {"a": 5.332, "c": 14.174}, "sites": [["Sc", "3a", 0, 0, 0], ["In", "3a", 0, 0, 0.2127], ["In", "3a", 0, 0, 0.7185], ["Cr", "3a", 0, 0, 0.5075], ["O", "9b", 0.0116, 0.6329, 0.7696], ["O", "9b", 0.0216, 0.3021, 0.5993]], "relaxed_in": "r²SCAN+U (U = 1 eV on Cr)", "starting_structure": "a calculated one from the Alexandria database"}, "ground_state": {"method": "r²SCAN+U", "program": "dft", "energy_above_hull_meV_per_atom": 54, "magnetic_order": "antiferromagnetic"}, "notes_on_the_results": {"notes": ["The forces are those of the antiferromagnetic state that was calculated, at 0 K. Its spins then have less symmetry than the crystal, so the fit averages the force constants over their domains, and misses the harmonic forces by 0.4%. Heat that the spins carry is left out, and so is their scattering of phonons. That scattering would lower the lattice's part, above all where the spins are disordered. In our test at 300 K, MnF₂, MnO and MnTe, and NiO and Fe₂O₃ with a U, came out at 0.7 to 1.4 times their measured conductivities, but Cr₂O₃ at 3.4 times.", "The conductivity would be 7% higher without four-phonon scattering, and unchanged in the relaxation-time approximation.", "Our own correction for the longest sound waves, which phono3py's mesh samples poorly, gives 14% of the conductivity.", "The grains' walls are taken to scatter every phonon. The conductivity in grains includes 0.51 W/(m K) of tunnelling, which was calculated again with the walls' scattering added to the modes' widths. The values by axis within one grain include tunnelling.", "Tunnelling isn't calculated again for the mean values without four-phonon scattering and with one isotope of each element, but is held at 0.50 W/(m K).", "By the fitted force constants, the lowest optical mode at Γ is 145 cm⁻¹, moving the atoms mostly along c, with 87% of its kinetic energy on In (48% on In2 and 39% on In1); and the lowest mode of the waves that double the cell, at q = (0, 1/2, 1), is 103 cm⁻¹, with 75% of its kinetic energy on In (40% on In1 and 35% on In2) and 13% on O. A mode can be low because its atoms are heavy, so these shares needn't show which atom is held most loosely.", "A separate calculation of its harmonic spectrum, by frozen waves, found no imaginary mode at its own wavevectors."]}, "run_times": {"this_property": ["Drawing of randomly displaced supercells: 2 s on 4 vCPUs (AMD EPYC).", "r²SCAN+U single point, 74 runs (spin-polarised): from 16 s (60 atoms, 6 k-points) to 53 s (100 atoms, 2×2×2 k-mesh) on 16 vCPUs, summing to 36 min.", "PBEsol+U single point (20 atoms, 36 k-points, spin-polarised): 20 s on 4 vCPUs (AMD EPYC).", "PBEsol+U single point (20 atoms, 168 k-points, spin-polarised): 37 s on 16 vCPUs (AMD EPYC).", "PBEsol+U relaxation (20 atoms, 36 k-points, spin-polarised, 5 steps): 12 s on 16 vCPUs (Intel Xeon).", "PBEsol+U single point with band energies, 2 runs (20 atoms, 168 k-points, spin-polarised): 31 s (bands at 36 k-points) and 44 s (bands at 155 k-points) on 16 vCPUs (AMD EPYC).", "PBEsol+U DFPT permittivity and Born charges with their ground state (20 atoms, 64 k-points, further k-points of its own for the field's response, spin-polarised): 54 s on 16 vCPUs (AMD EPYC).", "phono3py and FourPhonon, phonon Boltzmann transport with three-phonon scattering and randomly sampled four-phonon processes, after a fit of force constants to given forces (10 atoms, 1,089 three-phonon q-points): 6.4 min on 16 vCPUs (AMD EPYC).", "Together these used 12 vCPU-hours."]}}